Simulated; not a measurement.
{"series": "Co adatoms at steps of Zr", "what_changes": "the step", "about": "These values are gathered from the members' own records, and the series may have further members that aren't given here. A pair of members is compared in the methods that have both. The methods disagree on it if two put it in opposite orders, each by more than any stated margin, and it's otherwise too close to tell if one is within that margin. Signs are counted likewise. A percentage is null where the mean size is within the margin. Agreement between methods doesn't show that they're right.", "quantities": [{"quantity": "barrier for hopping along the step's foot, in eV", "methods_and_checks": ["Plane-wave PAW in the DFT code. Sites and paths were searched on a learned potential that was corrected to each member's first method, and were converged in every semilocal one, while any hybrid's values are single points. The steps lie only four to six rows apart, and wider terraces weren't tried. That, the slab's thinness and its k-mesh can each move a small value by a large part of itself. A barrier for hopping is the highest saddle on the lowest route that was found from the adatom's lowest site to a copy of it, less that site's energy. Against 5 measured barriers along steps, r²SCAN+rVV10's median error is 35% (0.27 eV), and against 10 measured Ehrlich–Schwoebel barriers it is 0.15 eV (120% of their mean size), with 0.68 eV the worst. PBEsol's are 39% and 136%, and RPBE's 30% and 98%. Always guessing the median measured value would err by 18% and 0.05 eV (44%), so both miss our marks. It was noticed afterwards that one measured descent probably counts from a trap at the step's brink. Counted so, r²SCAN+rVV10's median error falls to 0.10 eV (85%), which still misses. Real steps have kinks, at which descent can be easier."], "members": [{"member": "a B step (with a triangular microfacet) of Zr(0001)", "note": "Its own record lists a doubt.", "r²SCAN+rVV10": 0.134, "RPBE": 0.054}, {"member": "an A step (with a square microfacet) of Zr(0001)", "note": "Its own record lists a doubt.", "r²SCAN+rVV10": 0.833, "RPBE": 0.665}], "agreement": {"margin": 0.02, "all methods": {"on_each_member's_sign": {"agree": 2, "disagree": 0}, "on_each_pair's_order": {"agree": 1, "disagree": 0}}}}, {"quantity": "Ehrlich–Schwoebel barrier, by a hop, in eV"}, {"quantity": "Ehrlich–Schwoebel barrier, by exchange, in eV"}, {"quantity": "energy at the step's foot, from the terrace, in eV", "methods_and_checks": ["Plane-wave PAW in the DFT code. Sites and paths were searched on a learned potential that was corrected to each member's first method, and were converged in every semilocal one, while any hybrid's values are single points. The steps lie only four to six rows apart, and wider terraces weren't tried. That, the slab's thinness and its k-mesh can each move a small value by a large part of itself. It is negative where the step's foot binds the adatom more strongly than the terrace does. It wasn't checked against measurements."], "members": [{"member": "a B step (with a triangular microfacet) of Zr(0001)", "note": "Its own record lists a doubt.", "r²SCAN+rVV10": -0.699, "RPBE": -0.43}, {"member": "an A step (with a square microfacet) of Zr(0001)", "note": "Its own record lists a doubt.", "r²SCAN+rVV10": -0.992, "RPBE": -0.656}], "agreement": {"margin": 0.02, "all methods": {"on_each_member's_sign": {"agree": 2, "disagree": 0}, "on_each_pair's_order": {"agree": 1, "disagree": 0}}}}, {"quantity": "adsorption energy at the step's foot, in eV", "methods_and_checks": ["Plane-wave PAW in the DFT code. Sites and paths were searched on a learned potential that was corrected to each member's first method, and were converged in every semilocal one, while any hybrid's values are single points. The steps lie only four to six rows apart, and wider terraces weren't tried. That, the slab's thinness and its k-mesh can each move a small value by a large part of itself. An adsorption energy is from the clean slab and the free atom, and is negative where the atom binds. Against 26 measured adsorption energies of metal atoms, nearly all on metals, r²SCAN+rVV10's median error is 26% (0.53 eV; always guessing the measured median gives 15%), and it binds too strongly in 21. That misses our mark of 10%."], "members": [{"member": "a B step (with a triangular microfacet) of Zr(0001)", "note": "Its own record lists a doubt.", "r²SCAN+rVV10": -4.833, "RPBE": -4.63}, {"member": "an A step (with a square microfacet) of Zr(0001)", "note": "Its own record lists a doubt.", "r²SCAN+rVV10": -5.129, "RPBE": -4.894}], "agreement": {"margin": 0.02, "all methods": {"on_each_member's_sign": {"agree": 2, "disagree": 0}, "on_each_pair's_order": {"agree": 1, "disagree": 0}}}}]}